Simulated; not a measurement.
{"formula": "BaZr4(PO4)6", "space_group": "R-3", "property": "point defect", "of": {"defect": "Zr on Ba's site"}, "method": {"name": "DD-RSH-CAM supercell at one k-point, with the atoms held where r²SCAN left them after a search in PBEsol, and corrected for its size", "program": "VASP 6.6.1, with our DFT code for the band gap and the permittivities, and pydefect 0.10.1 for the correction"}, "notes": ["Charges from +3 to −2 were calculated, in a supercell of 105 atoms whose images lie 9.5 Å apart. There, at one mean-value k-point, away from Γ, VASP relaxed 25 defect structures with PBEsol, and then, with r²SCAN, the best at each charge that the defect held. A relaxation stops, often at its first step in the second functional, once it is predicted to gain under 4 meV more in the first or 8 meV in the second, and that gain is counted. One that runs out of steps may have up to 50 meV left. The size correction (after Kumagai and Oba) uses a static permittivity of 9.3 to 12.1 by axis.", "VASP then ran DD-RSH-CAM on five of the defect's structures and on the perfect cell, with the atoms held. Those are the states that were stable in r²SCAN or might become so, with any other spin that lay lowest in PBEsol but that neither of the two could hold, and the hybrid hasn't tested any other charge. The valence-band top is the perfect cell's highest level, moved by r²SCAN's step from its k-point to the true top, and the gap of 9.0 eV is DD-RSH-CAM's by our DFT code. DD-RSH-CAM's share of exact exchange falls from 100% at short range to 34% at long range, which is the inverse of the crystal's electronic permittivity, and is half way between at 0.4 Å. Where a band edge is made of d levels whose shell isn't full, DD-RSH-CAM's gap can be far too wide: by 1 to 3 eV in the monoxides from MnO to NiO (Liu et al., 2020, J. Phys.: Condens. Matter 32, 015502). In our tests it is 0.7 eV too wide in TiO₂, whose shell is empty, and in LiCoO₂, whose cobalt has no moment, it is 6.5 eV where HSE06 gives 4.2.", "Where Zr has a partly filled d or f shell, its levels are less sure, since its structures and spins come from semilocal functionals, and a hybrid too can misplace such a shell.", "Each charge's spin was chosen at a k-point that splits degenerate levels, and in PBEsol unless another came close there, so a higher one may be the true one. Only the nearest neighbours are listed, so longer bonds may be left out.", "The remaining notes are on the crystal's structure and ground state.", "The gap in r²SCAN is typically 20 to 30% too narrow, by our tests."], "caution": "Some of these results are doubtful; see the notes after them.", "structure": {"cell": {"a": 8.673, "c": 24.121}, "sites": [["Ba", "3a", 0, 0, 0], ["Zr", "6c", 0, 0, 0.1509], ["Zr", "6c", 0, 0, 0.3522], ["P", "18f", 0.0049, 0.2885, 0.7483], ["O", "18f", -0.0201, 0.1818, 0.8013], ["O", "18f", -0.0047, 0.8129, 0.9073], ["O", "18f", 0.0733, 0.223, 0.7002], ["O", "18f", 0.0573, 0.2194, 0.3989]], "relaxed_in": "r²SCAN", "starting_structure": "a measured one from the Crystallography Open Database"}, "values": {"host_band_gap_eV": 9.04, "stable_charges": null, "transition_levels": [{"charges": "+2/+1", "above_valence_band_eV": 4.57, "below_conduction_band_eV": 4.47}, {"charges": "+1/0", "above_valence_band_eV": 5.87, "below_conduction_band_eV": 3.17}, {"charges": "0/-2", "above_valence_band_eV": null, "below_conduction_band_eV": null}]}, "ground_state": {"method": "r²SCAN", "program": "our DFT code", "energy_above_hull_meV_per_atom": 0, "magnetic_order": "none"}, "notes_on_the_results": {"notes": ["The study in r²SCAN has these doubts. At a charge of −2, but for the move of the conduction-band bottom to HSE06's, electrons are bound hardly more deeply than in the perfect crystal, if at all, and may lie on the host. So that charge isn't counted. Whether a charge more negative than −1 is stable isn't known, since that turns on an energy that this method can't give. The hybrid ran only on its structures, so a level beside a charge of −2 isn't settled here either.", "As the Fermi level rises through the gap, the defect's charge seems to go from +2 to +1, then 0, then −2. (+2/+1) lies 4.57 eV above the valence-band top and 4.47 eV below the conduction-band bottom. (+1/0) lies 5.87 eV above the valence-band top and 3.17 eV below the conduction-band bottom. (0/−2) isn't settled, and came out 7.70 eV above the valence-band top and 1.34 eV below the conduction-band bottom. It takes more than one electron at once (negative U), and there the charge −1 lies 0.26 eV higher.", "Counting from the valence-band top, the study from r²SCAN's energies, in HSE06's gap of 6.4 eV, has (+2/+1) at 3.64 eV; (+1/0) at 4.36 eV; (0/−1) at 5.81 eV; (−1/−2) at 6.29 eV. That puts (+2/+1) 2.79 eV, (+1/0) 2.07 eV, (0/−1) 0.62 eV and (−1/−2) 0.14 eV below HSE06's conduction-band bottom. Not all of that study's levels are settled.", "At a charge of +2, it has 7 O at 2.21 to 2.33 Å, where Ba had 6 O at 2.75 Å (of which 1 O is now 3.77 Å away), and lies 0.9 Å off the site, and 8 O atoms have moved 0.6 to 0.7 Å towards the defect's site. At a charge of +1, with one unpaired electron and 98% of the atoms' spin on one Zr, it has 7 O at 2.24 to 2.63 Å, where Ba had 6 O at 2.75 Å (of which 1 O is now 3.72 Å away), and lies 0.9 Å off the site. At a charge of 0, with two unpaired electrons and 95% of the atoms' spin on one Zr, it has 6 O at 2.40 to 2.65 Å, where Ba had 6 O at 2.75 Å. At a charge of −2, with two unpaired electrons and 97% of the atoms' spin on three Zr, it has 6 O at 2.38 to 2.57 Å, where Ba had 6 O at 2.75 Å.", "At a charge of −2, DD-RSH-CAM leaves a force of 1.6 eV/Å, net of any in the perfect cell, on an atom, so that state might gain up to some tenths of an eV by relaxing."], "on_the_method": {"known_error": "This sort of defect wasn't checked systematically, but donors' levels deeper than 0.1 eV were 0.4 eV from measured ones on average, and anion vacancies' 0.2 eV."}}, "run_times": {"this_property": ["Our DFT code, r²SCAN DFPT permittivity and Born charges with their ground state (35 atoms, 25 k-points, further k-points of its own for the field's response): 22 s on 16 vCPUs (AMD EPYC).", "Our DFT code, RPA@r²SCAN dielectric matrix at one q-point with its ground state (35 atoms, 1 k-point, 2,185 empty bands, 100 eV screening cutoff): 71 s on 16 vCPUs (AMD EPYC).", "Our DFT code, DD-RSH-CAM single point (35 atoms, 16 k-points): 2.1 min on 16 vCPUs (AMD EPYC).", "Our DFT code, DD-RSH-CAM's screened stand-in single point with band energies (35 atoms, 16 k-points, bands at 2 k-points): 2.2 min on 16 vCPUs (AMD EPYC).", "Our DFT code, r²SCAN single point (35 atoms, 25 k-points): 15 s on 4 vCPUs (AMD EPYC).", "Our DFT code, HSE06 single point with band energies (35 atoms, 16 k-points, bands at 2 k-points): 2.0 min on 16 vCPUs (AMD EPYC).", "Our DFT code, r²SCAN single point with band energies (35 atoms, 50 k-points, bands at 4 k-points): 12 s on 16 vCPUs (AMD EPYC).", "Our DFT code, r²SCAN DFPT Γ-point phonons, permittivity and Born charges with their ground state (35 atoms, 25 k-points, further k-points of its own for the field's response): 83 s on 16 vCPUs (AMD EPYC).", "pydefect, finite-size charge corrections, 27 runs: 2 to 5 s each on 4 vCPUs, summing to 76 s.", "Its runs, timed or not, include those on the perfect crystal, and the semilocal search for the defect's structures."]}}